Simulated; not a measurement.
{"formula": "AgGaCr2O8", "space_group": "P-3", "property": "dielectric response", "method": {"name": "r²SCAN perturbation theory, at 0 K", "program": "dft"}, "notes": ["The indices and the reflectance, at normal incidence, hold well below the gap and above the vibrations, and the polarisability is by Clausius and Mossotti's relation. A single permittivity is a mean over directions, and the single index and the reflectance follow from the mean electronic permittivity. The principal indices are listed lowest first, and the birefringence is their spread.", "Tensors have x along a and y in the plane of a and b, and a Born tensor is that of the atom at its site's listed position, with a row for each direction of the field. An element's sites are numbered in the structure's order.", "The listed frequencies are harmonic, at Γ and transverse, with each degenerate set given once, and a negative one is imaginary. Stability away from Γ wasn't calculated.", "The remaining notes are on the crystal's structure and ground state.", "The gap in r²SCAN is typically 20 to 30% too narrow, by our tests."], "structure": {"cell": {"a": 5.405, "c": 6.358}, "sites": [["Ag", "1a", 0, 0, 0], ["Ga", "1b", 0, 0, 0.5], ["Cr", "2d", "1/3", "2/3", 0.2324], ["O", "2d", "1/3", "2/3", 0.9832], ["O", "6g", 0.1434, 0.33, 0.3134]], "relaxed_in": "r²SCAN", "starting_structure": "a calculated one from the Alexandria database"}, "values": {"static_permittivity": null, "electronic_permittivity": 4.26, "ionic_permittivity": null, "refractive_index": 2.07, "principal_refractive_indices": [1.908, 2.14, 2.14], "birefringence": 0.232, "reflectance_below_the_gap": 0.121, "electronic_polarisability_Å3_per_formula_unit": 20.0, "static_permittivity_tensor": null, "electronic_permittivity_tensor": [[4.58, 0, 0], [0, 4.58, 0], [0, 0, 3.64]], "born_charges_e": [{"site": "Ag", "mean": 1.43, "tensor": [[1.6, 0.04, 0], [-0.04, 1.6, 0], [0, 0, 1.11]]}, {"site": "Ga", "mean": 5.01, "tensor": [[5.24, 0.3, 0], [-0.3, 5.24, 0], [0, 0, 4.57]]}, {"site": "Cr", "mean": 3.37, "tensor": [[3.87, -0.12, 0], [0.12, 3.87, 0], [0, 0, 2.38]]}, {"site": "O1", "mean": -0.84, "tensor": [[-0.34, -0.02, 0], [0.02, -0.34, 0], [0, 0, -1.82]]}, {"site": "O2", "mean": -1.92, "tensor": [[-0.79, -0.13, 0.02], [-0.1, -3.83, 1.09], [0.01, 0.86, -1.13]]}], "infrared_active_frequencies_cm-1": [69, 111, 133, 140, 222, 284, 338, 378, 426, 879, 941, 1008], "permittivity_that_each_adds": null, "other_optical_frequencies_cm-1": [-89, 45, 165, 211, 364, 388, 404, 810, 973, 1030], "highest_polar_longitudinal_frequency_cm-1": 1041}, "ground_state": {"method": "r²SCAN", "program": "dft", "energy_above_hull_meV_per_atom": 22, "magnetic_order": "none"}, "notes_on_the_results": {"notes": ["The static permittivity is too unsure to count as a result. A vibration at Γ is imaginary, at 89i cm⁻¹, so in r²SCAN the crystal would distort, unless zero-point motion or heat holds it. The ions' response holds only at a minimum. As calculated, the static permittivity would be 14.6 in the plane of a and b and 6.05 along c, with a mean of 11.8.", "The lowest optical vibration's kinetic energy is 92% O, and the highest one's 69% O and 31% Cr.", "By site, the lowest vibration's kinetic energy is 82% O2.", "The structure's symmetry forbids piezoelectricity."], "on_the_method": {"known_error": "In our tests against measurements, in r²SCAN, electronic permittivities under 5, in transition metals' compounds, were typically 10% off (4 crystals)."}}, "run_times": {"this_property": ["r²SCAN DFPT Γ-point phonons, permittivity and Born charges with their ground state (12 atoms, 5×5×5 k-mesh, further k-points of its own for the field's response): 15 s on 16 vCPUs (AMD EPYC)."]}}